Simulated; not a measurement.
{"title": "Electromigration barriers: the Zr adatom on ZrSi(001)", "crystal": {"formula": "ZrSi", "structure": "CrB type", "space group": "Cmcm (63)", "r²SCAN conventional cell's edges in Å, and its angles": [3.769, 9.945, 3.76, 90.0, 90.0, 90.0]}, "face": "An ideal cut, bare and relaxed, with no search for a reconstruction or segregation. It has Si and Zr outermost.", "method": "Plane-wave PAW DFT, in a periodic slab of 60 atoms, 9.5 Å thick, with its lowest layers held, about 15 Å of vacuum and a dipole correction, at the perfect crystal's lattice at 0 K, with no spin–orbit coupling or zero-point energy. The learned potential PET-MAD proposed the starting structures, and gives none of the values. Structures and vibrations are r²SCAN's, without spin, with 0.25 eV of Gaussian smearing and k-points about 0.21 Å⁻¹ apart. Energies are single points on an interpolated mesh that is twice as fine, extrapolated from 0.15 eV of smearing to none, each with a search for lower electronic and magnetic states at 0.32 Å⁻¹. PBEsol and RPBE take those structures, scaled to their own volumes of the crystal. The smooth cutoff's middle is 360 eV in r²SCAN and 360 eV in the others.", "lab_check": "This method missed its lab check. The main method differed from 11 measured barriers of a metal's own adatom, on faces of Al, Cu, Ir, Rh and W, by 22% on average (9 too high), and gave no value for 1 more. Our limit for passing is 20%. Vacancies, formation energies and compounds' faces are unchecked.", "our_tests": "In r²SCAN, on pure metals, larger slabs moved 47 defects' easiest barriers on average by 5% of their mean size (0.29 eV at most, and 8 by over 10%), their formation energies by 10% (0.22 eV, and 22), and 39 activation energies by 4% (0.28 eV, and 7). Denser k-points moved barriers and activation energies by under 1% on average, and δD's prefactor by up to twofold. Compounds' faces weren't tested so. A search can miss a lower form or route. ", "about": "As this defect travels it carries 1 Zr atom with it. A migration barrier is the highest saddle of the lowest route found on which the defect advances without end, over the lowest form that has the same atoms, which needn't lie on that route. How much it carries depends on its number too, so the activation energy adds its formation energy, with atoms taken from or given to the bulk. That is an effective energy at 300 °C, with the chemical potentials that the bulk's single defects set at the exact composition. δD is its number per area in equilibrium, with its vibrations' entropy, times its diffusion coefficient and an atom's volume, on a terrace with no steps or thermal expansion. Neither δD nor the activation energy is given where it forms for under 0.15 eV in this slab, since a face with so cheap a defect wouldn't stay as it was cut. Rates are from classical harmonic transition-state theory, with the forms in equilibrium with each other, and are poor for barriers under about 0.15 eV. All methods use r²SCAN's vibrations of all the free atoms, in which any mode under 0.9 THz counts as that, but for a saddle's unstable one. Diffusion is that of a walk on the listed hops. A hop with no prefactor of its own takes that of r²SCAN's limiting one, and a form with no vibrations of its own takes the entropy of r²SCAN's lowest. The walk's count of parallel paths can be threefold off. The temperatures stand for a working chip, an accelerated test and the hottest step in making its wiring, at zero pressure. The current's force isn't calculated here. Lengths are in Å, volumes in Å³, charges in e and moments in μB. Bader charges are rough, and are left out where the program found their basins unstable. In r²SCAN the Zr adatom on (001) rests at 0 K as Zr on Si's site and Si adatom, which is 0.61 eV lower, and its barrier counts from there.", "search": {"about": "The potential tried the extra atom's hops, alone and in exchange with a neighbour. The defect could have at most two further misplaced atoms or empty sites, within about 5 Å, and no deeper than 1.6 Å. That width left out its displaced neighbours. A second search, from another seed, went on from the first. It sought no saddle over 7 eV. r²SCAN screened the likely hops by single points, and refined the lowest routes by climbing-image elastic bands.", "on the potential": {"forms": 3, "elastic bands": 36}, "in r²SCAN": {"single points": 13, "relaxations": 4, "elastic bands": 5}}, "supercell": [[9.4224, 4.9724, 0.0], [0.0, 9.9448, 0.0], [0.0, 0.0, 24.0]], "top layers of the clean face, in r²SCAN": {"Si": {"mean Bader charge": -1.21}, "Zr": {"mean Bader charge": 1.3}}, "forms, with energies over each method's lowest": [{"form": 1, "energy, eV": {"r²SCAN": 0.0, "PBEsol": 0.0, "RPBE": 0.0}, "in r²SCAN": {"parts": [{"part": "Zr on Si's site", "site's depth under the top": 0.0, "neighbours": {"Si": "1 at 2.63, 1 at 2.83, 1 at 3.03", "Zr": "1 at 2.85, 1 at 2.97, 1 at 2.98, 1 at 3.33"}, "Bader charge": 0.57}, {"part": "Si adatom", "height over the top": 0.87, "straight beneath": "Zr, 2.8 down", "neighbours": {"Si": "1 at 2.34", "Zr": "1 at 2.63, 1 at 2.83, 1 at 2.84, 1 at 2.87, 1 at 3.01"}, "Bader charge": -1.17}], "the parts' distances from each other, from an antisite's lattice site": [2.25], "other atoms far off any site, with that distance": [["Zr", 0.84]], "structure": {"elements, in order": "Si15Zr15Si15Zr16", "positions": [[1.8845, 10.72, 6.5], [3.769, 4.1972, 8.3801], [1.8845, 10.72, 10.2602], [3.769, 5.7476, 6.5], [5.6534, 9.1696, 8.3801], [3.769, 5.7476, 10.2602], [5.6534, 10.72, 6.5], [7.5379, 4.1972, 8.3801], [5.6534, 10.72, 10.2602], [7.5379, 5.7476, 6.5], [0.0, 4.1972, 8.3801], [7.5379, 5.7476, 10.2602], [0.0, 5.7476, 6.5], [1.8845, 9.1696, 8.3801], [0.0, 5.7476, 10.2602], [1.8845, 3.5291, 6.5], [3.769, 11.3881, 8.3801], [1.8845, 3.5291, 10.2602], [3.769, 8.5015, 6.5], [5.6534, 6.4157, 8.3801], [3.769, 8.5015, 10.2602], [5.6534, 3.5291, 6.5], [7.5379, 11.3881, 8.3801], [5.6534, 3.5291, 10.2602], [7.5379, 8.5015, 6.5], [0.0, 1.4433, 8.3801], [7.5379, 8.5015, 10.2602], [0.0, 8.5015, 6.5], [1.8845, 6.4157, 8.3801], [0.0, 8.5015, 10.2602], [3.7677, 4.205, 12.1502], [1.8595, 10.6663, 14.0029], [5.6457, 9.1607, 12.1459], [3.804, 5.6467, 14.1686], [5.623, 9.3749, 15.969], [7.5571, 4.2035, 12.1292], [5.5986, 10.7111, 14.0145], [7.3701, 4.3342, 16.0293], [-0.0015, 4.2021, 12.1534], [7.5881, 5.7315, 14.0297], [-0.1185, 4.3029, 16.0211], [1.8684, 9.1433, 12.1454], [-0.0019, 5.7512, 14.0442], [1.8462, 9.2236, 15.9493], [1.8914, 3.4386, 16.8543], [3.7497, 11.37, 12.1427], [1.9036, 3.5274, 14.027], [3.629, 11.3708, 15.8543], [5.6521, 6.4019, 12.1636], [3.7465, 8.4768, 14.0468], [5.7403, 6.5852, 15.7395], [7.5417, 11.3785, 12.1529], [5.6781, 3.5057, 13.9442], [7.4719, 11.4222, 15.778], [0.0038, 1.4366, 12.1386], [7.543, 8.5276, 14.0636], [0.0733, 1.4573, 15.8635], [1.8973, 6.395, 12.1741], [-0.0375, 8.49, 14.0798], [1.8749, 6.2858, 15.8733], [4.39, 4.2113, 16.5412]]}}}, {"form": 2, "energy, eV": {"r²SCAN": 0.61, "PBEsol": 0.66, "RPBE": 0.57}, "in r²SCAN": {"parts": [{"part": "Zr adatom", "height over the top": 1.5, "straight beneath": "Zr, 3.4 down", "neighbours": {"Si": "2 at 2.57", "Zr": "2 at 3.19, 1 at 3.24, 1 at 3.44"}, "moment": 0.2}]}}], "hops, with energies likewise": [{"hop": 1, "from form": 1, "to form": 2, "moves": ["Si goes 2.14 Å, from off the sites to Si's site", "Zr goes 1.72 Å, from Si's site to off the sites"], "saddle, eV": {"r²SCAN": 1.51, "PBEsol": 1.48, "RPBE": 1.39}}, {"hop": 2, "from form": 2, "to form": 2, "moves": ["Zr goes 3.33 Å, from off the sites to Zr's site", "Zr goes 3.31 Å, from Zr's site to off the sites", "Si swings aside and back"], "saddle, eV": {"r²SCAN": 2.46, "PBEsol": 2.41, "RPBE": 2.32}, "r²SCAN Vineyard prefactor from form 1, THz": 140.0}], "directions": {"along [100]": {"the hops in one period of r²SCAN's route, each in some orientation and sense": [2], "limiting hop": {"r²SCAN": 2, "PBEsol": 2, "RPBE": 2}, "migration barrier, eV": {"r²SCAN": 2.46, "PBEsol": 2.41, "RPBE": 2.32, "spread": "0.14 eV, or 6% of their mean size"}, "form 1 isn't on this route, whose barrier from its own lowest form is, in eV": {"r²SCAN": 1.85, "PBEsol": 1.75, "RPBE": 1.76}, "activation energy, with its formation, eV": {"r²SCAN": 4.11, "PBEsol": 3.99, "RPBE": 3.86, "spread": "0.25 eV, or 6% of their mean size"}, "rates": {"r²SCAN unstable mode, i THz": 2.7, "r²SCAN Vineyard prefactor from form 1, in the fixed cell, THz": 140.0, "log10 of the passages over one such saddle each way, per second, over the number of defects in the lowest form": {"100 °C": {"r²SCAN": -19.0, "PBEsol": -18.4, "RPBE": -17.2, "spread": 1.8}, "300 °C": {"r²SCAN": -7.5, "PBEsol": -7.0, "RPBE": -6.3, "spread": 1.2}, "400 °C": {"r²SCAN": -4.2, "PBEsol": -3.9, "RPBE": -3.2, "spread": 1.0}}}, "log10 of the defect's own diffusion coefficient at 300 °C, in cm²/s": {"r²SCAN": -22.9, "PBEsol": -22.5, "RPBE": -21.7}, "log10 of δD, in cm³/s": {"100 °C": {"r²SCAN": -63.7, "PBEsol": -62.1, "RPBE": -60.4, "spread": 3.3}, "300 °C": {"r²SCAN": -44.4, "PBEsol": -43.3, "RPBE": -42.2, "spread": 2.2}, "400 °C": {"r²SCAN": -39.0, "PBEsol": -38.1, "RPBE": -37.1, "spread": 1.9}}, "limiting saddle, in r²SCAN": {"moving atoms": [{"element": "Zr", "off the straight line": 0.52, "neighbours": {"Si": "1 at 2.65, 1 at 2.89, 1 at 3.06, 1 at 3.14", "Zr": "1 at 2.81, 2 at 3.04"}, "Bader charge": 0.75, "moment": 0.7}, {"element": "Zr", "off the straight line": 0.7, "neighbours": {"Si": "1 at 2.57, 1 at 2.76, 1 at 2.82, 1 at 3.10", "Zr": "1 at 2.98, 1 at 3.04, 1 at 3.33"}, "Bader charge": 0.97, "moment": 0.44}, {"element": "Si", "off the straight line": 0.55, "neighbours": {"Zr": "1 at 2.71, 1 at 2.73, 1 at 2.80, 1 at 2.82", "Si": "1 at 2.87, 1 at 3.33"}, "Bader charge": -1.27}], "structure": {"elements, in order": "Si15Zr15Si15Zr16", "positions": [[1.8845, 10.72, 6.5], [3.769, 4.1972, 8.3801], [1.8845, 10.72, 10.2602], [3.769, 5.7476, 6.5], [5.6534, 9.1696, 8.3801], [3.769, 5.7476, 10.2602], [5.6534, 10.72, 6.5], [7.5379, 4.1972, 8.3801], [5.6534, 10.72, 10.2602], [7.5379, 5.7476, 6.5], [0.0, 4.1972, 8.3801], [7.5379, 5.7476, 10.2602], [0.0, 5.7476, 6.5], [1.8845, 9.1696, 8.3801], [0.0, 5.7476, 10.2602], [1.8845, 3.5291, 6.5], [3.769, 11.3881, 8.3801], [1.8845, 3.5291, 10.2602], [3.769, 8.5015, 6.5], [5.6534, 6.4157, 8.3801], [3.769, 8.5015, 10.2602], [5.6534, 3.5291, 6.5], [7.5379, 11.3881, 8.3801], [5.6534, 3.5291, 10.2602], [7.5379, 8.5015, 6.5], [0.0, 1.4433, 8.3801], [7.5379, 8.5015, 10.2602], [0.0, 8.5015, 6.5], [1.8845, 6.4157, 8.3801], [0.0, 8.5015, 10.2602], [3.7659, 4.1731, 12.1484], [1.9535, 10.802, 14.2478], [3.825, 4.3118, 16.0425], [5.6456, 9.1474, 12.1338], [3.7636, 5.7174, 14.0345], [6.6311, 8.8229, 16.5484], [7.5366, 4.1688, 12.1451], [5.7102, 10.6981, 13.9585], [7.4316, 4.2614, 15.9608], [0.0026, 4.1914, 12.1395], [7.4766, 5.6858, 13.9815], [0.0133, 4.2666, 16.1159], [1.875, 9.1978, 12.1894], [0.0119, 5.7371, 14.0308], [1.8534, 9.3503, 16.124], [3.7605, 11.3644, 12.1562], [1.8743, 3.5789, 14.0448], [4.3778, 10.4745, 16.1456], [5.6362, 6.3865, 12.1412], [3.7495, 8.4836, 14.0198], [5.6559, 6.4045, 15.825], [7.55, 11.3738, 12.1294], [5.6184, 3.498, 14.0469], [7.5693, 11.3505, 15.7804], [0.0064, 1.4139, 12.182], [7.5551, 8.5003, 13.9994], [-0.281, 1.4652, 15.8123], [1.8889, 6.4269, 12.1483], [0.0184, 8.5325, 14.0994], [1.8967, 6.3673, 15.8063], [2.131, 2.4488, 16.8597]]}}}, "across [100]": {"the hops in one period of r²SCAN's route, each in some orientation and sense": [2], "limiting hop": {"r²SCAN": 2, "PBEsol": 2, "RPBE": 2}, "energies and rates": "the same as along [100]", "log10 of the defect's own diffusion coefficient at 300 °C, in cm²/s": {"r²SCAN": -22.1, "PBEsol": -21.7, "RPBE": -20.9}, "log10 of δD, in cm³/s": {"100 °C": {"r²SCAN": -62.9, "PBEsol": -61.3, "RPBE": -59.5, "spread": 3.4}, "300 °C": {"r²SCAN": -43.5, "PBEsol": -42.5, "RPBE": -41.3, "spread": 2.2}, "400 °C": {"r²SCAN": -38.2, "PBEsol": -37.2, "RPBE": -36.3, "spread": 1.9}}}}, "for reference, copper's adatom on (111), calculated alike": {"migration barrier, eV": {"r²SCAN": 0.05, "PBEsol": 0.05, "RPBE": 0.05}, "activation energy, with its formation, eV": {"r²SCAN": 0.94, "PBEsol": 0.99, "RPBE": 0.75}}, "doubts": ["Some of these results are doubtful; see the notes after them."], "notes_on_the_results": {"doubts": ["The search found other magnetic states, lower by up to 0.10 eV in r²SCAN. Their energies are used, but their structures weren't relaxed again. r²SCAN tends to overstate metals' magnetism.", "In r²SCAN the Si adatom on (001) forms for under 0.15 eV, so in equilibrium this face wouldn't stay as it was cut."]}, "run_times": ["r²SCAN relaxation of the crystal, and its stresses in each functional, in the DFT code (4 atoms): 122 s on 16 vCPUs (AMD EPYC).", "r²SCAN relaxation of the clean face in the DFT code (12 atoms): 10 s on 16 vCPUs (AMD EPYC).", "r²SCAN relaxation, 5 runs (60 to 61 atoms): 9 to 19 s each on one H100.", "r²SCAN single point, with a search for lower electronic states, in the DFT code, 5 runs (60 to 61 atoms): 21 to 44 s each on one H100.", "PBEsol single point, with a search for lower electronic states, in the DFT code, 5 runs (60 to 61 atoms): 12 to 22 s each on one H100.", "RPBE single point, with a search for lower electronic states, in the DFT code, 5 runs (60 to 61 atoms): 14 to 28 s each on one H100.", "r²SCAN vibrations in the DFT code (60 atoms): 26 s on one H100.", "search for forms and paths on a learned potential, 2 runs (61 atoms): 430 to 694 s each on 16 vCPUs (AMD EPYC).", "r²SCAN single points on proposed structures in the DFT code, 3 runs (61 atoms): 11 to 13 s each on one H100.", "r²SCAN climbing-image elastic band in the DFT code, 5 runs (61 atoms): 18 to 44 s each on one H100.", "r²SCAN vibrations, for some of the atoms, in the DFT code, 4 runs (61 atoms): 69 to 87 s each on one H100."]}